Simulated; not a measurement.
{"subject": "A step of wet etching: the Ge–Si bond of GeH(SiH₃)₂–SiH₃, attacked in water by OH⁻, with 3 further water molecules", "context": "The cluster is a free molecule that stands for one site of SiGe, with no lattice to hold it. The etchant is met in TMAH, KOH and ammonia baths. Clusters and etchants are crossed systematically, so this needn't be a workable etch, and one step's rate isn't a film's etch rate.", "cluster_smiles": "[SiH3][GeH:1]([SiH3])[SiH3:2]", "etchant_smiles": "[OH-:3]", "numbered_atoms": "1 is the centre, 2 leaves it, and 3 or an atom like it attacks. Protons on N, O, S and halogens are free to move, so the names are of the starting forms.", "total_charge": -1, "method": {"search": "A learned potential (OrbMol-v2), with a correction for the solvent that we fitted to DFT, searched at random for the complexes, intermediates and saddles, with protons passing directly or by way of the other molecules. It kept only paths on which the named etchant breaks the named bond, though a water may bind the centre too, and which leave the cluster's other bonds whole. So an attack by another of the molecules, on another bond or on a capping group may be faster. Most of that search ran on a quicker network that we taught to copy the potential, which then refined the lowest. All structures are closed shells, so no path by way of radicals, or of the solid's own electrons and holes, was searched.", "structures_and_vibrations": "B3LYP-D4 in PySCF, in a C-PCM continuum of water with SMD's radii (but at least 2 Å for metals), then converged the lowest candidates, followed each saddle downhill to both its ends by relaxations in short steps, and gave the vibrations, by differences of its forces. Its basis is def2-SVP on H to F, and def2-TZVP on heavier atoms without the main groups' f functions, with diffuse functions on N, chalcogens and halogens. Every structure, vibration and energy here is from DFT or beyond. ", "energies": "Final energies are single points by PySCF, in the def2-TZVPD basis with density fitting, in SMD's continuum of water at 25 °C, with SMD18's radii for Br and I and at least 2 Å for each metal. Elements past Kr have def2's scalar-relativistic core potentials, and there is no other relativity, no spin–orbit coupling and no counterpoise correction. The second continuum is C-PCM, with 1.2 times the van der Waals radii (1.32 Å for H, and at least 2.4 Å for metals) and no surface tensions. The values in a vacuum are on the same structures. There most ions with two or more negative charges don't bind their last electrons, which only the basis holds in. CCSD(T) is a composite estimate of its basis limit in a vacuum, with ωB97M-V's solvation energy added: Hartree–Fock in quadruple zeta, MP2's correlation extrapolated from triple and quadruple zeta (both by PySCF), and Psi4's DLPNO-CCSD(T) less its local MP2 in triple zeta, with its normal cut-offs, but for a tight one on pairs and looser ones on triples. The bases are jun-cc-pV(n+d)Z for H, B to F and Al to Cl, cc-pwCVnZ for the d block, and aug-cc-pwCVnZ less its highest diffuse shell for the heavier p block, with core potentials from Cu on. The d block's outer cores and the heavier p block's d shells are correlated, and other cores are frozen. On 14 small reactions of ours, the local approximation was 0.014 eV (0.6% of their mean size) from canonical CCSD(T) on average, and at most 0.04 eV (3%), and bound every complex a little too weakly.", "charges_and_bond_orders": "Charges, Wiberg's bond orders (both in intrinsic atomic orbitals) and frontier levels are ωB97M-V's in SMD. Atoms are numbered by their lines in that point's own structure, and angles are in degrees.", "free_energies": "A free energy adds to each method's energy the zero-point and thermal terms of a rigid rotor and harmonic oscillator, with Grimme's free-rotor entropy for soft modes, at 1 mol/L. Each state is the lowest arrangement that was found for it, with no symmetry number or entropy of conformers, so values are for one bond. Changes of conformer and of hydrogen bonds, the moves of protons away from an intermediate's centre or within the reactants' and products' complexes, and a metal's uptake of water are all taken to be fast.", "barriers_and_rates": "The barrier is the largest rise in free energy along the path, from the separate reactants, their complex, or any intermediate that is reached before that rise's top. B3LYP-D4, with estimated thermal terms, judges which minima off the path are so reached. But where such a minimum seemed deep enough to raise the barrier, and its way in lay within about 30 kJ/mol of that top, ωB97M-V at 25 °C settles it for all methods. Every method's barrier is along the path that is lowest by ωB97M-V, which needn't be its own lowest. Rates are Eyring's, with no tunnelling or recrossing. The continuum is that of pure water at 25 °C at every temperature, which is a rough stand-in for a hot or concentrated bath, and its own entropy is counted in the energy. Bringing molecules together costs a gas's entropy here, so a barrier from the separate reactants probably grows too fast with temperature, by roughly 15 kJ/mol in 100 K, and these rates give no reliable activation energy."}, "known_errors": "These calculations missed their check against measurements, in every method. On 31 measured rates of molecules in water, ωB97M-V's barriers are 13 kJ/mol (17%) off on average, which is over a hundredfold in rate. It orders 49 of 53 clearly different pairs of molecules' rates rightly, but its differences are about as far off as the measured ones are large. Against 19 etch rates of Si, Ge and their compounds, each taken as one site's barrier, it's 27 kJ/mol (30%) off, and orders only 16 of 21 clear pairs rightly, so it doesn't predict selectivities. Its 22 activation energies are 30 kJ/mol (51%) too low on average. No molecule tested an oxidation, fluoride's attack on Si, or any bond of Si or Ge but Si–O, and nothing tested HfO₂, ZrO₂, a low-k film or any III–V compound but AlN. For bonds of Ge, ωB97M-V rightly makes SiGe slower than Si in TMAH, but with a barrier 40 kJ/mol (46%) too high. That of Ge in H₂O₂ is 57 (83%) too high, which wrongly makes it slower than Si there, though it really etches far faster. Water's own path also runs in such a bath, so a barrier above water's doesn't mean that this etchant slows the step. In our own tests, three new searches in place of the one, with an earlier and less thorough way of following them up, moved 102 barriers by 4 kJ/mol (6%) on average, 13 of them by over 10, and by at most 26. Converging and vibrating the structures again in a triple-zeta basis on every atom moved 21 smaller cases' barriers by 1.2 kJ/mol (1.4%) on average, and by at most 4. The forces leave out the grid's response. Adding it, on a finer grid, moved 34 structures' free energies by 0.3 kJ/mol on average (0.4% of a typical barrier), and by at most 3.", "separate_reactants": {"about": "The zero of every level is the cluster alone at 1 mol/L, and the etchant together with its waters at 1 mol/L, each in the continuum.", "cluster": {"centre": "Ge2", "centre's_charge": -0.13, "centre's_neighbours": [{"atoms": "Ge2–Si4", "group": "SiH₃, which leaves", "length_ang": 2.391, "bond_order": 0.99, "charge": 0.45}, {"atoms": "Ge2–Si1", "group": "SiH₃", "length_ang": 2.391, "bond_order": 0.99, "charge": 0.45, "angle_from_the_leaving_atom": 110}, {"atoms": "Ge2–Si3", "group": "SiH₃", "length_ang": 2.391, "bond_order": 0.99, "charge": 0.45, "angle_from_the_leaving_atom": 110}, {"atoms": "Ge2–H8", "group": "H", "length_ang": 1.547, "bond_order": 0.97, "charge": -0.05, "angle_from_the_leaving_atom": 108}], "highest_filled_eV": -9.609, "lowest_empty_eV": 1.008}, "etchant_with_its_waters": {"molecules": "OH⁻ + 3 H₂O", "highest_filled_eV": -9.85}}, "mechanism": "direct: no adduct of the new group was found to lie on the path", "lowest_path_found": [{"point": "the reactants' complex", "molecules": "GeSi₃H₁₀ + OH⁻ + 3 H₂O", "free_energy_at_25_C_kJ_per_mol": {"ωB97M-V": 30.9, "PBE0-D3(BJ)": 31.6, "r²SCAN-D4": 30.3, "LC-ωPBE-D3(BJ)": 30.9, "ωB97M-V in C-PCM": 39.1}, "energy_without_thermal_terms_by_ωB97M-V_kJ_per_mol": -23.4, "centre": "Ge2", "centre's_charge": -0.13, "centre's_neighbours": [{"atoms": "Ge2–Si4", "group": "SiH₃, which leaves", "length_ang": 2.391, "bond_order": 0.99, "charge": 0.44}, {"atoms": "Ge2–Si1", "group": "SiH₃", "length_ang": 2.391, "bond_order": 0.99, "charge": 0.44, "angle_from_the_leaving_atom": 110}, {"atoms": "Ge2–Si3", "group": "SiH₃", "length_ang": 2.391, "bond_order": 0.99, "charge": 0.45, "angle_from_the_leaving_atom": 109}, {"atoms": "Ge2–H12", "group": "H", "length_ang": 1.544, "bond_order": 0.96, "charge": -0.06, "angle_from_the_leaving_atom": 110}], "imaginary_modes_counted_as_real_per_cm": ["12i"]}, {"point": "held point 1", "what": "No lower saddle was found for this part, in which Ge2–O6 forms and Ge2–Si4 breaks. In its place this is the structure relaxed with Ge2–Si4 held apart, from which DFT falls to the bonded side when it's let go.", "force_left_on_that_bond_eV_per_ang": 0.15, "free_energy_at_25_C_kJ_per_mol": {"ωB97M-V": 121.9, "PBE0-D3(BJ)": 132.1, "r²SCAN-D4": 132.3, "LC-ωPBE-D3(BJ)": 141.2, "ωB97M-V in C-PCM": 120.8}, "energy_without_thermal_terms_by_ωB97M-V_kJ_per_mol": 65.4, "centre": "Ge2", "centre's_charge": 0.47, "centre's_neighbours": [{"atoms": "Ge2–Si4", "group": "SiH₃, which leaves", "length_ang": 4.305, "bond_order": 0, "charge": -0.31}, {"atoms": "Ge2–Si1", "group": "SiH₃", "length_ang": 2.401, "bond_order": 0.97, "charge": 0.42, "angle_from_the_leaving_atom": 80}, {"atoms": "Ge2–Si3", "group": "SiH₃", "length_ang": 2.399, "bond_order": 0.98, "charge": 0.42, "angle_from_the_leaving_atom": 63}, {"atoms": "Ge2–O6", "group": "OH", "length_ang": 1.858, "bond_order": 0.71, "charge": -0.85, "hydrogen_bonds_accepted": 1, "angle_from_the_leaving_atom": 165}, {"atoms": "Ge2–H12", "group": "H", "length_ang": 1.543, "bond_order": 0.93, "charge": -0.09, "angle_from_the_leaving_atom": 83}]}, {"point": "intermediate 1", "what": "an intermediate with the bond broken and a new group on the centre", "molecules": "GeSi₂H₈O + SiH₃⁻ + 3 H₂O", "free_energy_at_25_C_kJ_per_mol": {"ωB97M-V": 112.6, "PBE0-D3(BJ)": 117.2, "r²SCAN-D4": 115.7, "LC-ωPBE-D3(BJ)": 130.9, "ωB97M-V in C-PCM": 108.8}, "energy_without_thermal_terms_by_ωB97M-V_kJ_per_mol": 53.6, "centre": "Ge2", "centre's_charge": 0.46, "centre's_neighbours": [{"atoms": "Ge2–Si4", "group": "SiH₃, which leaves", "length_ang": 4.137, "bond_order": 0, "charge": -0.27}, {"atoms": "Ge2–Si1", "group": "SiH₃", "length_ang": 2.398, "bond_order": 0.97, "charge": 0.41, "angle_from_the_leaving_atom": 67}, {"atoms": "Ge2–Si3", "group": "SiH₃", "length_ang": 2.395, "bond_order": 0.98, "charge": 0.42, "angle_from_the_leaving_atom": 148}, {"atoms": "Ge2–O5", "group": "OH", "length_ang": 1.844, "bond_order": 0.72, "charge": -0.82, "hydrogen_bonds_accepted": 2, "angle_from_the_leaving_atom": 50}, {"atoms": "Ge2–H12", "group": "H", "length_ang": 1.548, "bond_order": 0.93, "charge": -0.09, "angle_from_the_leaving_atom": 97}], "imaginary_modes_counted_as_real_per_cm": ["8i"]}, {"point": "saddle 1", "what": "Between the two ends of its descents, H21 moves from O6 to Si4.", "unstable_mode_per_cm": "1216i", "that_mode_mostly_changes": ["O6–H21", "Si4–H21"], "free_energy_at_25_C_kJ_per_mol": {"ωB97M-V": 127.3, "PBE0-D3(BJ)": 124.8, "r²SCAN-D4": 114.4, "LC-ωPBE-D3(BJ)": 138.7, "ωB97M-V in C-PCM": 122.9}, "energy_without_thermal_terms_by_ωB97M-V_kJ_per_mol": 77.5, "centre": "Ge2", "centre's_charge": 0.46, "centre's_neighbours": [{"atoms": "Ge2–Si4", "group": "SiH₃, which leaves", "length_ang": 4.088, "bond_order": 0, "charge": 0.03}, {"atoms": "Ge2–Si1", "group": "SiH₃", "length_ang": 2.396, "bond_order": 0.97, "charge": 0.41, "angle_from_the_leaving_atom": 143}, {"atoms": "Ge2–Si3", "group": "SiH₃", "length_ang": 2.401, "bond_order": 0.96, "charge": 0.4, "angle_from_the_leaving_atom": 69}, {"atoms": "Ge2–O6", "group": "OH", "length_ang": 1.813, "bond_order": 0.8, "charge": -0.89, "hydrogen_bonds_accepted": 2, "angle_from_the_leaving_atom": 45}, {"atoms": "Ge2–H12", "group": "H", "length_ang": 1.553, "bond_order": 0.92, "charge": -0.1, "angle_from_the_leaving_atom": 103}], "other_changing_bonds": [{"atoms": "Si4–H21", "length_ang": 1.818, "bond_order": 0.57}, {"atoms": "O6–H21", "length_ang": 1.264, "bond_order": 0.37}]}, {"point": "the products' complex", "molecules": "GeSi₂H₇O⁻ + SiH₄ + 3 H₂O", "free_energy_at_25_C_kJ_per_mol": {"ωB97M-V": 35.6, "PBE0-D3(BJ)": 49.3, "r²SCAN-D4": 36.7, "LC-ωPBE-D3(BJ)": 43.8, "ωB97M-V in C-PCM": 39.3}, "energy_without_thermal_terms_by_ωB97M-V_kJ_per_mol": -13.3, "centre": "Ge2", "centre's_charge": 0.49, "centre's_neighbours": [{"atoms": "Ge2–Si4", "group": "SiH₄, which leaves", "length_ang": 4.41, "bond_order": 0, "charge": 0.56}, {"atoms": "Ge2–Si1", "group": "SiH₃", "length_ang": 2.407, "bond_order": 0.95, "charge": 0.38}, {"atoms": "Ge2–Si3", "group": "SiH₃", "length_ang": 2.407, "bond_order": 0.95, "charge": 0.38}, {"atoms": "Ge2–O5", "group": "O", "length_ang": 1.783, "bond_order": 0.88, "charge": -0.96, "hydrogen_bonds_accepted": 3}, {"atoms": "Ge2–H12", "group": "H", "length_ang": 1.558, "bond_order": 0.91, "charge": -0.12}]}], "barrier": {"at_25_C_kJ_per_mol": {"ωB97M-V": 127.3, "PBE0-D3(BJ)": 132.1, "r²SCAN-D4": 132.3, "LC-ωPBE-D3(BJ)": 141.2, "ωB97M-V in C-PCM": 122.9}, "range_over_the_methods_kJ_per_mol": 18.3, "that_range_as_percent_of_ωB97M-V's_barrier": 14, "by_ωB97M-V_it_runs": "from the separate reactants to saddle 1", "its_parts_by_ωB97M-V_kJ_per_mol": {"energy_in_a_vacuum": 14.4, "the_continuum": 63.2, "zero_point_energy": -3.7, "thermal_enthalpy": -0.8, "minus_T_times_entropy": 54.3}, "the_same_rise_by_the_structures'_B3LYP-D4_kJ_per_mol": 127.8}, "rates": [{"celsius": 25, "barrier_by_ωB97M-V_kJ_per_mol": 127.3, "log10_of_the_rate_per_second_with_1_mol_per_L_of_etchant": {"ωB97M-V": -9.5, "PBE0-D3(BJ)": -10.3, "r²SCAN-D4": -10.4, "LC-ωPBE-D3(BJ)": -11.9, "ωB97M-V in C-PCM": -8.7}, "log10_of_the_dilute_rate_constant_from_the_separate_reactants_by_ωB97M-V_L_per_mol_s": -9.5}, {"celsius": 80, "barrier_by_ωB97M-V_kJ_per_mol": 137.1, "log10_of_the_rate_per_second_with_1_mol_per_L_of_etchant": {"ωB97M-V": -7.4, "PBE0-D3(BJ)": -8.0, "r²SCAN-D4": -8.0, "LC-ωPBE-D3(BJ)": -9.3, "ωB97M-V in C-PCM": -6.8}}], "net_reaction": {"about": "That bond's reaction with the neutral reagent, between separate molecules in the continuum with no explicit water, each at 1 mol/L but for water, which is pure. Against eight measured equilibria, ωB97M-V's net reactions are 28 kJ/mol (109%) too favourable for the four in which HF replaces a borate's OH, and 6 (47%) off on average for the rest.", "smiles": "O + [SiH3][GeH]([SiH3])[SiH3] >> [OH][GeH]([SiH3])[SiH3] + [SiH4]", "free_energy_at_25_C_kJ_per_mol": {"ωB97M-V": 6.5, "PBE0-D3(BJ)": 21.6, "r²SCAN-D4": 10.5, "LC-ωPBE-D3(BJ)": 16.8, "CCSD(T)": 15.1, "ωB97M-V in C-PCM": 6.5}, "energy_without_thermal_terms_by_ωB97M-V_kJ_per_mol": 24.3}, "starts_in_the_search": 8690, "series": ["Ge–SiH₃, with H or SiH₃ on the centre, in which what changes is the number of SiH₃ groups on the centre", "GeH–SiH₃, with SiH₃ or GeH₃ on the centre, in which what changes is the number of GeH₃ groups on the centre", "MH with three M′H₃ groups, one of which leaves, in which what changes is the elements M and M′", "GeH(SiH₃)₂–SiH₃ with each etchant"], "structures_ang": {"the separate cluster": ["Si 1.517 1.681 0.146", "Ge -0.335 0.299 -0.470", "Si 0.434 -1.801 -1.315", "Si -1.781 -0.033 1.405", "H 1.044 3.000 0.644", "H 2.298 1.022 1.225", "H 2.415 1.908 -1.017", "H -1.134 1.016 -1.584", "H 1.203 -2.516 -0.263", "H -0.711 -2.656 -1.726", "H 1.320 -1.600 -2.492", "H -2.950 -0.870 1.029", "H -2.279 1.270 1.921", "H -1.041 -0.719 2.496"], "the reactants' complex": ["Si 2.252 -0.253 1.150", "Ge 1.035 1.112 -0.390", "Si 2.492 2.769 -1.313", "Si -0.773 2.195 0.739", "O -3.278 -3.577 1.224", "O -2.546 -0.334 -1.344", "O 0.495 -2.793 -0.937", "O -1.476 -1.852 0.485", "H 2.981 0.630 2.100", "H 3.247 -1.100 0.444", "H 1.342 -1.127 1.932", "H 0.490 0.245 -1.546", "H 3.022 3.632 -0.225", "H 1.768 3.631 -2.284", "H 3.643 2.138 -2.013", "H -0.215 3.220 1.661", "H -1.674 2.877 -0.225", "H -1.566 1.229 1.541", "H -2.581 -2.884 0.954", "H -1.798 0.055 -1.819", "H -2.116 -0.900 -0.615", "H -0.257 -2.412 -0.365", "H 0.797 -2.041 -1.468", "H -1.155 -1.321 1.228", "H -4.131 -3.139 1.087"], "held point 1": ["Si 0.854 -3.096 0.093", "Ge -0.553 -1.160 0.291", "Si 0.263 0.527 1.789", "Si 3.164 0.742 -0.757", "O -3.558 0.755 1.069", "O -2.135 -1.673 1.120", "O 0.253 1.903 -2.030", "O -2.111 2.406 -0.690", "H 0.009 -4.306 -0.090", "H 1.759 -2.957 -1.075", "H 1.670 -3.266 1.323", "H -0.979 -0.638 -1.097", "H -0.530 0.406 3.044", "H 1.687 0.278 2.118", "H 0.099 1.899 1.256", "H 3.885 1.612 0.272", "H 4.287 0.715 -1.795", "H 3.485 -0.604 -0.110", "H -3.015 1.271 0.433", "H -2.583 -2.373 0.618", "H -3.138 -0.132 1.098", "H 0.061 1.282 -2.750", "H 1.071 1.516 -1.590", "H -2.687 2.711 -1.407", "H -1.256 2.183 -1.133"], "intermediate 1": ["Si 0.761 -2.399 1.724", "Ge 1.328 -0.503 0.370", "Si 1.625 1.536 1.589", "Si -1.294 -3.110 -1.486", "O -0.086 -0.156 -0.763", "O -1.975 1.519 0.219", "O -0.832 3.781 -0.823", "O 0.450 1.906 -2.543", "H 0.910 -3.679 0.989", "H 1.673 -2.425 2.901", "H -0.633 -2.263 2.215", "H 2.550 -0.795 -0.534", "H 1.808 2.684 0.664", "H 2.828 1.413 2.452", "H 0.441 1.790 2.449", "H -0.332 -4.219 -1.901", "H -2.322 -3.323 -2.596", "H -2.023 -3.889 -0.395", "H -0.500 -1.040 -1.055", "H -1.967 1.431 1.184", "H -1.315 0.850 -0.107", "H -0.173 4.119 -0.198", "H -1.258 3.020 -0.356", "H 0.276 1.114 -1.983", "H 0.060 2.638 -2.020"], "saddle 1": ["Si 2.116 0.427 -1.853", "Ge 0.996 -1.008 -0.295", "Si -0.421 -2.625 -1.363", "Si -2.483 -1.513 1.791", "O -1.287 1.943 -0.638", "O -0.033 0.047 0.760", "O 0.732 3.719 0.196", "O 1.384 1.809 2.160", "H 3.004 -0.369 -2.743", "H 1.123 1.141 -2.697", "H 2.944 1.433 -1.139", "H 2.039 -1.725 0.606", "H 0.352 -3.357 -2.404", "H -1.560 -1.939 -2.027", "H -0.961 -3.623 -0.403", "H -3.394 -0.809 2.773", "H -3.465 -1.955 0.731", "H -2.215 -2.815 2.513", "H -1.235 1.685 -1.571", "H -0.839 1.197 -0.140", "H -1.028 -0.589 1.212", "H 0.003 3.189 -0.196", "H 1.063 3.132 0.911", "H 2.301 1.497 2.146", "H 0.864 1.105 1.669"], "the products' complex": ["Si 1.770 -1.221 1.250", "Ge 0.617 -0.712 -0.801", "Si 2.180 -0.572 -2.626", "Si -2.339 -1.024 2.457", "O -0.273 0.826 -0.644", "O 0.279 2.605 -2.470", "O -2.880 0.678 -0.706", "O 0.392 2.231 1.450", "H 0.865 -1.150 2.428", "H 2.891 -0.269 1.476", "H 2.344 -2.594 1.195", "H -0.392 -1.860 -1.101", "H 3.125 0.559 -2.418", "H 2.982 -1.823 -2.724", "H 1.491 -0.366 -3.928", "H -2.001 -1.793 3.683", "H -3.814 -0.896 2.359", "H -1.822 -1.745 1.272", "H -1.728 0.322 2.545", "H 0.081 1.910 -1.758", "H 1.157 2.944 -2.246", "H -3.102 -0.253 -0.849", "H -1.867 0.701 -0.683", "H -0.080 1.829 2.193", "H 0.126 1.671 0.647"]}, "run_times": ["search by a learned potential (OrbMol-v2) plus a model of solvation (25 atoms): 501 s on 32 vCPUs (Intel Xeon).", "convergence of saddles, with the descents to their ends, by B3LYP-D4 in C-PCM water, in PySCF, 4 runs (25 atoms): 534 to 1,689 s each on 8 vCPUs (AMD EPYC).", "relaxation of the lowest candidates by B3LYP-D4 in C-PCM water, in PySCF, 3 runs (25 atoms): 290 to 374 s each on 8 vCPUs (AMD EPYC).", "vibrations by B3LYP-D4 in C-PCM water, in PySCF, 6 runs (14 to 25 atoms): 105 to 1,023 s each on 16 vCPUs (AMD EPYC, Intel Xeon).", "search by a learned potential (OrbMol-v2) plus a model of solvation, 3 runs (11 to 14 atoms): 15 to 298 s each on 16 vCPUs (AMD EPYC).", "relaxation of the lowest candidates by B3LYP-D4 in C-PCM water, in PySCF, 5 runs (3 to 14 atoms): 15 to 108 s each on 4 vCPUs (AMD EPYC).", "vibrations by B3LYP-D4 in C-PCM water, in PySCF, 4 runs (3 to 12 atoms): 7 to 249 s each on 4 vCPUs (AMD EPYC).", "search by a learned potential (OrbMol-v2) plus a model of solvation, 2 runs (3 to 5 atoms): 10 to 16 s each on 4 vCPUs (AMD EPYC).", "def2-TZVPD single points in PySCF, in four functionals in SMD water, and in ωB97M-V also in C-PCM and a vacuum, 10 runs (3 to 25 atoms): 18 to 1,113 s each on 4 vCPUs (AMD EPYC, Intel Xeon)."]}